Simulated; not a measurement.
{"formula": "Hf6NiIr5", "space_group": "Immm", "property": "orbital make-up of the electronic states", "method": {"name": "r²SCAN, with Löwdin's projections of the states", "program": "our DFT code", "known_error": "In our tests on 61 crystals, our DFT code and VASP agreed within 0.05 eV on a centre and 1 point on a share nine times in ten, but another choice of orbitals often changes a share by 10 to 60% of itself, and typically moves a centre by 0.1 eV, or by 0.3 for an early metal's d and 0.7 for a metal's p."}, "notes": ["Our DFT code projects the states on free atoms' orbitals, made orthogonal by Löwdin's method, and our own script averages over energy, so counts and shares are approximate.", "A shell's centre is the mean energy of the middle 80% of its filled states, over all its element's atoms, and its marks are the means around their 10% and 90% points. Its count includes its share of the bonds, so a formally empty shell has one too.", "Energies are from the Fermi level, and states are counted down to −12 eV, or −17 for Hf 5d. A shell may have gaps between its marks, so its centre is a mean and needn't be a level. Weight in a distant band can pull a mark far out, and the centre too.", "Densities of states are of both spins, and are converged to about 5%, except beside narrow peaks and in dips. Those at the Fermi level are averaged over about 0.1 eV, so beside a steep edge they take in its tail.", "The rest of the states lies in shells that aren't named, such as most elements' outer s, or in no orbital, as between the atoms. Most metals' empty p shells aren't projected on, so their neighbours' counts and shares take in part of that weight.", "These states are calculated without spin–orbit coupling, which would split Hf 5d and Ir 5d."], "structure": {"cell": {"a": 4.514, "b": 6.683, "c": 13.652}, "sites": [["Hf", "4g", 0, 0.2393, 0], ["Hf", "8l", 0, 0.257, 0.3359], ["Ni", "2b", 0, 0.5, 0.5], ["Ir", "2c", 0.5, 0.5, 0], ["Ir", "4i", 0, 0, 0.1787], ["Ir", "4j", 0.5, 0, 0.3408]], "relaxed_in": "r²SCAN", "starting_structure": "a calculated one from the Alexandria database"}, "values": {"filled_shells": {"Hf 5d": {"electrons_per_atom": 3.0, "centre_eV": -3.55, "lower_mark_eV": -5.8, "upper_mark_eV": -0.8}, "Ni 3d": {"electrons_per_atom": 8.9, "centre_eV": -2.05, "lower_mark_eV": -3.2, "upper_mark_eV": -0.7}, "Ir 5d": {"electrons_per_atom": 7.9, "centre_eV": -3.71, "lower_mark_eV": -5.4, "upper_mark_eV": -1.8}}, "states_at_the_fermi_level_per_eV_per_atom": 0.57, "mean_states_per_eV_per_atom_in_ranges_from_the_fermi_level": {"−1.5 to 0 eV": 0.47, "−0.3 to 0 eV": 0.53, "0 to 0.3 eV": 0.64, "0 to 1.5 eV": 0.98}, "shares_at_the_fermi_level_percent": {"Hf 5d": 45, "Ir 5d": 33, "Ni 3d": 4, "the rest": 18}, "states_at_the_fermi_level_per_eV_per_atom_of_its_element": {"Hf 5d": 0.51, "Ni 3d": 0.27, "Ir 5d": 0.45}}, "ground_state": {"method": "r²SCAN", "program": "our DFT code", "energy_above_hull_meV_per_atom": 81, "magnetic_order": "none"}, "notes_on_the_results": {"notes": ["Within 1.5 eV of the Fermi level the density of states, per eV and atom and averaged over about 0.1 eV, is highest (1.25) at +1.15 eV. Within 1.5 eV of the Fermi level it is lowest (0.22) at −1.25 eV."]}, "run_times": {"this_property": ["Our DFT code, r²SCAN single point with density of states (12 atoms, 8×8×8 k-mesh, 15×15×15 k-mesh for the density of states): 2.1 min on 16 vCPUs (Intel Xeon)."]}}